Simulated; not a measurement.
{"what": "The passage of one Ca atom through monolayer 1H-MoS₂ with two S vacancies, one in each face and as close as they can be.", "series": ["Metals through monolayer 1H-MoS₂ with two S vacancies, one in each face and as close as they can be (the metal changes)", "Ca through openings in monolayer 1H-MoS₂ (the opening changes)", "Ca through sheets with two chalcogen vacancies, one in each face and as close as they can be (the sheet changes)"], "method": "Plane-wave PAW DFT in our DFT code, with a smooth cutoff about 450 eV, Gaussian smearing of 0.01 eV, a dipole correction and a search for lower electronic states at each minimum and top. Structures, and every value that names no other method, are from r²SCAN+rVV10 on Γ alone, at its own lattice constant. The values of HSE06+rVV10, rev-vdW-DF2, RPBE are single points at those structures, and not their own minima or saddles. HSE06's rVV10 has our DFT code's own fitted damping. RPBE has no dispersion. Each value under energies includes the change that r²SCAN+rVV10 gave on a Γ-centred 3×3 k-mesh. The periodic cell is neutral, with one guest, and the sheet free-standing, with no substrate, metal film or field. Energies are static, with no zero-point or thermal terms, and with collinear spin and no spin–orbit coupling.", "search": "The learned potential PET-MAD-S 1.6 proposed the structures: it dropped the atom on up to ten spots of each face (or of one, where they're alike) and put it at 16 random places in the sheet, all within 2.4 Å of the defect's middle, and relaxed 10 ways through, of which 1 had its minima relaxed in DFT. The minima and tops given here were then relaxed in r²SCAN+rVV10, with every atom free and the cell fixed, the tops by a climbing elastic band. The atom was also dropped into the widest channel in r²SCAN+rVV10 itself. The path is the lowest over all those hops, which may be joined through copies by symmetry. Hops that looked far lower than the highest weren't climbed. No path was tried on which the atom stays behind in place of one of the sheet's, so a lower route may exist.", "lab_check": "The barriers are unchecked, as we found no measured one for a metal's passage through a known opening. Against related measurements, mostly on supported sheets or bulk crystals, r²SCAN+rVV10 missed two of our marks. Taking a top under the free atom's energy plus 0.3 eV as passable, it gave 4 of 5 reported outcomes (3 of them inferred with DFT's help), but not the only one that was blocked, Au at bilayer silica. For K on graphene it gave a binding 46% (0.46 eV) stronger, and a height just over 7% lower, than those on graphite, against marks of 25% and 7%. It met our marks on 6 bond lengths in graphene's holes (1.2% off on average; 4 are EXAFS fits of N-doped carbon powders) and on adatoms' sites and magnetism (5 of 6 right, but not Co's site).", "known_errors": "The search can miss a lower path or minimum. A second one, with other random starts and twice the effort, moved 5 of 58 random cases' barriers by over 0.1 eV: one down by 0.4 eV (53%), and four up by 8 to 14%. Another learned potential led DFT to a barrier over 0.1 eV lower in 2 of 27 (by 4 to 5%), and to such a deeper minimum in 1 of 28 (by 7% of its binding). Cells about twice as large moved 10 barriers by 0.05 eV on average (1.5% of their mean, but 45% of the smallest), and their binding energies by up to 7%, though the cases that depend most on the k-mesh weren't among them. In 4 cases VASP, on the same structures, differed by up to 0.02 eV in the barrier (at most 8%) and up to 0.13 eV in the binding energy (29% of that one).", "definitions": "A minimum counts if the guest has pulled none of the sheet's atoms from its place and lies within 3.2 Å of the defect's axis, or else only where no other was found. A landing is the lowest such one that an atom dropped from that side relaxed into, which can lie within the sheet, or at which the proposed paths stopped at over 2.1 Å from the middle on that side, if the way from there has the same top. A barrier is the path's top over that landing, so it leaves out the energy to get away again afterwards. The binding energy is the free atom's and the empty sheet's, less that of the deepest minimum that counts, which needn't lie on the path. A height is over the sheet's middle plane, as that lies about the atom. The solid metal is fcc Ca.", "empty_sheet": {"cell": "Mo27S52", "unstrained_lattice_constant_A": 3.172, "faces_are_alike": true, "widest_straight_channel_radius_to_the_nuclei_A": 1.73, "cell_moment_muB": {"r²SCAN+rVV10": 0.0, "HSE06+rVV10": 0.0, "rev-vdW-DF2": 0.0, "RPBE": 0.0}, "highest_filled_and_lowest_empty_level_from_the_upper_vacuum_eV": {"r²SCAN+rVV10": [-6.07, -4.88], "HSE06+rVV10": [-6.38, -4.7]}, "about": "This is the lowest form that was found from starts near the plain cut. One whose atoms have hopped to other sites could be lower.", "largest_move_as_the_opening_relaxed_A": 0.18}, "free_atom_moment_muB": {"r²SCAN+rVV10": 0.0, "HSE06+rVV10": 0.0, "rev-vdW-DF2": 0.0, "RPBE": 0.0}, "energies": {"barrier_from_above_eV": {"r²SCAN+rVV10": 6.03, "HSE06+rVV10": 5.58, "rev-vdW-DF2": 5.79, "RPBE": 6.21}, "binding_energy_eV": {"r²SCAN+rVV10": 3.9, "HSE06+rVV10": 3.82, "rev-vdW-DF2": 3.39, "RPBE": 2.83}, "top_over_the_free_atom_eV": {"r²SCAN+rVV10": 2.13, "HSE06+rVV10": 1.76, "rev-vdW-DF2": 2.4, "RPBE": 3.38}, "deepest_minimum_over_the_solid_metal_eV": {"r²SCAN+rVV10": -1.66}, "top_over_the_solid_metal_eV": {"r²SCAN+rVV10": 4.37}, "deepest_minimum_over_an_adatom_on_the_perfect_sheet_eV": {"r²SCAN+rVV10": -2.13, "HSE06+rVV10": -2.28, "rev-vdW-DF2": -2.04, "RPBE": -2.08}, "top_over_an_adatom_on_the_perfect_sheet_eV": {"r²SCAN+rVV10": 3.89, "HSE06+rVV10": 3.3, "rev-vdW-DF2": 3.75, "RPBE": 4.13}}, "agreement": {"barrier_from_above": "The 4 functionals span 0.63 eV (10% of r²SCAN+rVV10's value), and agree on the sign.", "binding_energy": "The 4 functionals span 1.07 eV (27% of r²SCAN+rVV10's value), and agree on the sign.", "top_over_the_free_atom": "The 4 functionals span 1.62 eV (76% of r²SCAN+rVV10's value), and agree on the sign."}, "rates": {"about": "log₁₀ of the passages a second of an atom at the upper landing, by Arrhenius's law with an assumed, and not calculated, attempt frequency of 10¹³ per second. It leaves out getting away on the far side, and the atom's leaving by easier ways.", "at_100_C": {"r²SCAN+rVV10": -68.4, "HSE06+rVV10": -62.4, "rev-vdW-DF2": -65.2, "RPBE": -70.9, "spread_in_decades": 8.5}, "at_400_C": {"r²SCAN+rVV10": -32.1, "HSE06+rVV10": -28.8, "rev-vdW-DF2": -30.3, "RPBE": -33.5, "spread_in_decades": 4.7}}, "landing_from_above": {"height_A": 2.6, "nearest_neighbours_A": {"S": [2.96, 2.96], "Mo": [3.04, 3.19, 3.19]}, "guest_hirshfeld_moment_muB": 0.0, "guest_bader_charge_e": 1.49, "largest_move_of_a_sheet_atom_A": 0.19, "cell_moment_muB": {"r²SCAN+rVV10": 0.0, "HSE06+rVV10": 0.0, "rev-vdW-DF2": 0.0, "RPBE": 0.0}, "highest_filled_and_lowest_empty_level_from_the_upper_vacuum_eV": {"r²SCAN+rVV10": [-4.69, -3.95], "HSE06+rVV10": [-5.0, -3.74]}}, "top_of_the_path": {"height_A": -0.0, "nearest_neighbours_A": {"Mo": [2.43, 2.63, 2.63, 3.32, 3.32], "S": [3.01, 3.01, 3.01, 3.01]}, "guest_hirshfeld_moment_muB": 0.0, "guest_bader_charge_e": 1.1, "sheet_bonds_made": ["Mo–S from 4.14 to 2.48 Å", "Mo–S from 4.14 to 2.48 Å"], "largest_move_of_a_sheet_atom_A": 1.75, "cell_moment_muB": {"r²SCAN+rVV10": 0.0, "HSE06+rVV10": 0.0, "rev-vdW-DF2": 0.0, "RPBE": 0.0}, "highest_filled_and_lowest_empty_level_from_the_upper_vacuum_eV": {"r²SCAN+rVV10": [-5.53, -4.83], "HSE06+rVV10": [-5.91, -4.81]}, "energy_of_bending_the_sheet_alone_eV": 4.82}, "path": {"about": "From above to below, in r²SCAN+rVV10, without the finer mesh. Energies count from the landing from above, and the images' include the smearing's entropy.", "steps": [{"minimum_eV": 0.0, "height_A": 2.6, "nearest_neighbours_A": {"S": [2.96, 2.96], "Mo": [3.04, 3.19, 3.19]}}, {"hop": "climbed", "top_eV": 5.99, "images_height_A": [2.6, 2.39, 2.19, 1.01, -0.0, -1.21, -2.18, -2.34, -2.6], "images_eV": [0.0, 1.51, 3.07, 5.23, 6.01, 4.85, 3.09, 2.0, 0.0], "images_cell_moment_muB": [0, 0, 0, 0, 0, 0, 0, 0, 0]}, {"minimum_eV": 0.0, "height_A": -2.6, "nearest_neighbours_A": {"S": [2.96, 2.96], "Mo": [3.04, 3.19, 3.19]}}], "crosses_this_far_from_the_axis_A": 1.0}, "structures": {"about": "Cartesian positions in Å, from r²SCAN+rVV10, of the guest and of 24 of the sheet's atoms about its way.", "cell": [[14.276, 8.242, 0.0], [-14.276, 8.242, 0.0], [0.0, 0.0, 17.0]], "empty": ["Mo 3.12 -1.80 0.00", "Mo 1.43 0.82 0.00", "S 3.05 0.02 1.55", "S 3.05 0.02 -1.55", "Mo 4.71 0.92 0.00", "Mo -1.43 0.82 0.00", "Mo -3.15 3.62 0.00", "S -1.54 2.63 1.55", "S -1.54 2.63 -1.55", "Mo 0.00 3.60 0.00", "S 1.54 2.63 1.55", "S 1.54 2.63 -1.55", "Mo 3.15 3.62 0.00", "S 4.75 2.74 1.55", "S 4.75 2.74 -1.55", "Mo -3.12 -1.80 0.00", "S -1.51 -2.65 1.55", "S -1.51 -2.65 -1.55", "Mo 1.56 -4.54 0.00", "Mo 0.00 -1.65 0.00", "S 1.51 -2.65 1.55", "S 1.51 -2.65 -1.55", "S -3.05 0.02 1.55", "S -3.05 0.02 -1.55"], "landing_from_above": ["Ca 0.30 0.17 2.55", "Mo 3.15 -1.77 -0.02", "Mo 1.54 0.89 -0.14", "S 3.07 0.04 1.51", "S 3.17 0.00 -1.61", "Mo 4.75 0.93 -0.02", "Mo -1.49 0.67 -0.05", "Mo -3.13 3.59 0.02", "S -1.47 2.54 1.53", "S -1.51 2.61 -1.55", "Mo 0.04 3.61 -0.02", "S 1.57 2.63 1.51", "S 1.59 2.74 -1.61", "Mo 3.18 3.65 -0.02", "S 4.76 2.75 1.54", "S 4.77 2.76 -1.57", "Mo -3.19 -1.84 -0.01", "S -1.58 -2.65 1.56", "S -1.59 -2.69 -1.59", "Mo 1.54 -4.50 0.02", "Mo -0.17 -1.62 -0.05", "S 1.47 -2.55 1.53", "S 1.50 -2.62 -1.55", "S -3.08 -0.04 1.56", "S -3.13 -0.03 -1.59"], "top_of_the_path": ["Ca 0.84 0.49 0.00", "Mo 3.16 -1.89 0.00", "Mo 2.94 1.70 0.00", "S 3.34 -0.08 1.57", "S 3.34 -0.08 -1.57", "Mo 5.13 0.64 0.00", "Mo -1.78 0.67 0.00", "Mo -3.14 3.57 0.00", "S -1.56 2.56 1.53", "S -1.56 2.56 -1.53", "Mo -0.06 3.68 0.00", "S 1.60 2.93 1.57", "S 1.60 2.93 -1.57", "Mo 3.12 4.12 0.00", "S 4.66 2.69 1.50", "S 4.66 2.69 -1.50", "Mo -3.28 -1.90 0.00", "S -1.72 -2.76 1.61", "S -1.72 -2.76 -1.61", "Mo 1.52 -4.51 0.00", "Mo -0.31 -1.88 0.00", "S 1.44 -2.63 1.53", "S 1.44 -2.63 -1.53", "S -3.26 -0.11 1.61", "S -3.26 -0.11 -1.61"]}, "run_times": ["relaxation with r²SCAN+rVV10 in our DFT code (3 atoms): 6 s on 8 vCPUs (AMD EPYC).", "starting structures, relaxed by the learned potential PET-MAD-S 1.6 (79 atoms): 47 s on 4 vCPUs (AMD EPYC).", "r²SCAN+rVV10 relaxations in our DFT code, with searches for lower electronic states, 17 runs (79 to 80 atoms): 88 to 219 s each on 16 vCPUs (AMD EPYC).", "a search for resting places and paths, by the learned potential PET-MAD-S 1.6 (80 atoms): 771 s on 8 vCPUs (Intel Xeon).", "r²SCAN+rVV10 climbing elastic band in our DFT code, with a search for lower electronic states at its top (80 atoms): 715 s on 16 vCPUs (AMD EPYC).", "single points in our DFT code, with searches for lower electronic states, by r²SCAN+rVV10, rev-vdW-DF2, RPBE, 4 runs (1 to 80 atoms): 50 to 629 s each on 16 vCPUs (AMD EPYC).", "HSE06+rVV10 single point in our DFT code, started from r²SCAN+rVV10's, with searches for lower electronic states, 2 runs (80 atoms): 43 to 51 s each on one H200.", "single points in our DFT code, with searches for lower electronic states, by r²SCAN+rVV10 (79 atoms): 204 s on 16 vCPUs (Intel Xeon).", "HSE06+rVV10 single point in our DFT code, started from r²SCAN+rVV10's, with searches for lower electronic states, 2 runs (1 to 79 atoms): 21 to 34 s each on one H100.", "r²SCAN+rVV10 relaxation of the solid metal in our DFT code (1 atoms): 23 s on 8 vCPUs (AMD EPYC)."]}